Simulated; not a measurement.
{"formula": "CaZrO3", "space_group": "Pbam", "property": "relaxed structure and formation energy", "method": {"name": "r²SCAN", "program": "dft", "known_error": "On oxides and halides in our tests, it missed measured formation enthalpies by 0.07 eV per atom and volumes by 1% on average. Its competing phases and elements may have used any of our builds. Put on one zero, their energies agreed within 0.13 meV per atom in nine of ten, but about one magnetic run in fifty ended in another state."}, "notes": ["A learned potential took the relaxation's first steps, and DFT finished it. No distortion of lower symmetry was looked for, except any that an order of spins or orbitals brings, so the crystal may be unstable against one.", "The hull is built from a list of measured and predicted phases of these elements, in the same method. Most of those were relaxed by a learned potential and then loosely by DFT, which in a few left the potential's cell as it was.", "In our tests the cohesive energies of 22 transition metals missed by 0.4 eV per atom on average, and a compound carries its elements' errors in proportion.", "A label such as Ca1 counts that element's sites, in the structure's order.", "The formation energy is relative to fcc Ca, ω-Zr (lower in r²SCAN than its usual form) and O₂ molecules.", "The gap in r²SCAN is typically 20 to 30% too narrow, by our tests."], "structure": {"cell": {"a": 5.755, "b": 11.332, "c": 8.026}, "sites": [["Ca", "4g", 0.2119, 0.1371, 0], ["Ca", "4h", 0.2447, 0.1119, 0.5], ["Zr", "8i", 0.2421, 0.3746, 0.2502], ["O", "4e", 0, 0, 0.3108], ["O", "4f", 0, 0.5, 0.32], ["O", "4g", 0.2316, 0.932, 0], ["O", "4h", 0.2462, 0.8166, 0.5], ["O", "8i", 0.0233, 0.7413, 0.1851]], "relaxed_in": "r²SCAN", "before_relaxation": {"source": "a calculated one from the Alexandria database", "space_group": "Pbam", "cell": {"a": 5.827, "b": 11.436, "c": 8.116}, "sites": [["Ca", "4g", 0.2121, 0.1379, 0], ["Ca", "4h", 0.2459, 0.1111, 0.5], ["Zr", "8i", 0.2427, 0.3746, 0.2502], ["O", "4e", 0, 0, 0.3125], ["O", "4f", 0, 0.5, 0.3205], ["O", "4g", 0.2307, 0.9331, 0], ["O", "4h", 0.247, 0.8153, 0.5], ["O", "8i", 0.0225, 0.7415, 0.184]]}}, "values": {"formation_energy_eV_per_atom": -3.568, "energy_above_hull_meV_per_atom": 27, "cohesive_energy_eV_per_atom": 6.83, "band_gap_eV": 4.3, "gap_is_direct": true, "least_direct_gap_eV": 4.3, "density_g_per_cm3": 4.55, "volume_Å3_per_atom": 13.08, "magnetic_order": "none", "dimensions_of_bonding": 3, "is_polar": false, "nearest_neighbours_Å": {"Zr–O": 2.07, "Ca–O": 2.32}, "neighbours": {"Ca1": "6 O at 2.33 to 2.67 Å [2 more O at 3.18 Å]", "Ca2": "7 O (5 at 2.32 to 2.43 and 2 at 2.94 to 3.04 Å) [2 more O at 3.21 Å]", "Zr": "6 O at 2.07 to 2.12 Å [ZrO₆ octahedron, angles 86 to 95°]", "O1, O2 and O5": "2 Zr at 2.07 to 2.11 Å (149 to 153° apart) and 2 Ca at 2.42 to 2.44 Å", "O3": "2 Zr at 2.12 Å and 2 Ca at 2.33 and 2.67 Å", "O4": "2 Zr at 2.11 Å and 3 Ca (1 at 2.32, 1 at 2.94 and 1 at 3.04 Å)"}, "shortest_distances_of_other_pairs_Å": {"Ca–Zr": 3.36, "Ca–Ca": 3.79, "Zr–Zr": 3.98}, "lowest_mixture_of_other_formulas": [{"formula": "Ca2ZrO4", "space_group": "Pbam", "share_of_atoms": 0.583, "formation_energy_eV_per_atom": -3.494, "structure_is_by_analogy": true}, {"formula": "Ca2Zr7O16", "space_group": "R-3", "share_of_atoms": 0.417, "formation_energy_eV_per_atom": -3.687, "structure_is_by_analogy": true}], "energy_above_that_mixture_meV_per_atom": 6}, "measured": ["Measured on CaZrO3 (perovskite type, Pnma): density 4.621 g/cm³ (X-ray cell volume).", "Measured on CaZrO3 (Pnma): formation enthalpy -1766.9 kJ/mol (298 K).", "Measured on CaZrO3 (Pnma): formation enthalpy -1765.2 kJ/mol (298 K).", "Measured on CaZrO3 (Pnma): formation enthalpy -1766.9 kJ/mol, or -3.6625 eV/atom (298 K).", "Measured on CaZrO3 (Pm-3m): volume 12.99 Å³/atom (diffraction)."], "notes_on_the_results": {"notes": ["Through its 6 O, Ca1 shares edges with 3 Ca and 4 Zr, and corners with 4 Zr. Through its 7 O, Ca2 shares edges with 4 Ca and 6 Zr, and corners with 2 Ca and 2 Zr. Through its 6 O, Zr shares edges with 5 Ca, and corners with 3 Ca and 6 Zr (Zr–O–Zr 143 to 153°).", "The crystal lies 27 meV per atom above another structure of this formula, a measured one (COD 1532747) in space group Pnma. That structure has a formation energy of −3.595 eV per atom and 12.9 Å³ per atom, and is listed with 20 atoms in its primitive cell. On its own mesh of k-points, that structure's gap is 4.6 eV in r²SCAN.", "No moments survive from a start with parallel spins.", "The band gap is direct, at Γ."]}, "run_times": {"relaxation_and_ground_state": ["The learned potential PET-MAD, first guess at the structure, which DFT may not use (40 atoms): 11 s on 4 vCPUs (Intel Xeon).", "r²SCAN single point (40 atoms, 16 k-points, spin-polarised): 64 s on 4 vCPUs (Intel Xeon).", "r²SCAN single point (40 atoms, 80 k-points): 34 s on 16 vCPUs (Intel Xeon).", "r²SCAN relaxation (40 atoms, 16 k-points, 5 steps): 20 s on 16 vCPUs (Intel Xeon).", "r²SCAN single point with band energies, 3 runs (40 atoms, 16 k-points): from 9 s (bands at 16 k-points) to 63 s (bands at 58 k-points) on 16 vCPUs, summing to 86 s.", "r²SCAN single point with band energies (40 atoms, 16 k-points, bands at 6 k-points): 57 s on 4 vCPUs (Intel Xeon).", "Together these used 46 vCPU-minutes."]}}